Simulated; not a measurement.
{"formula": "C6H18I4N2Pb", "space_group": "P2_1/c", "property": "relaxed structure and formation energy", "method": {"name": "r²SCAN+rVV10", "program": "dft", "known_error": "On molecular and organic crystals with hydrogen in our tests, none with a Hubbard U, it put 14 formation energies 0.1 eV per atom below their measured enthalpies, and made volumes 5% too small, on average. Its competing phases and elements may have used any of our builds. Put on one zero, their energies agreed within 0.13 meV per atom in nine of ten, but about one magnetic run in fifty ended in another state."}, "notes": ["The values with spin–orbit coupling rest on a further run, with no atom moved. All the others leave it out.", "The hull is built from a list of measured and predicted phases of these elements, in the same method. Most of those were relaxed by a learned potential and then loosely by DFT, which in a few left the potential's cell as it was.", "Without spin–orbit coupling, which lowers free atoms of Tl, Pb, Bi and Po, the cohesive energy is too high.", "The formation energy leaves out zero-point energy, which matters with so much hydrogen, and in our tests those of compounds rich in N–H bonds lay 0.06 to 0.19 eV per atom below their measured enthalpies.", "An organic compound can lie far above the hull and still keep, since its bonds change only over high barriers.", "The groups are judged by their atoms' distances, and leave out bonds to metals.", "A label such as H1 counts that element's sites, in the structure's order.", "The formation energy is relative to N₂ molecules, H₂ molecules, fcc Pb, graphite and solid I₂.", "Without spin–orbit coupling, the gap in r²SCAN+rVV10 of a halide of Tl or Pb is typically about 10% too narrow.", "With spin–orbit coupling a gap in r²SCAN+rVV10 is usually too narrow, so it needn't be nearer the real one than the gap without."], "caution": "Some of these results are doubtful; see the notes after them.", "values": {"formation_energy_eV_per_atom": -0.326, "energy_above_hull_meV_per_atom": 42, "cohesive_energy_eV_per_atom": 3.77, "band_gap_eV": 2.5, "gap_is_direct": false, "least_direct_gap_eV": 2.51, "density_g_per_cm3": 3.3, "volume_Å3_per_atom": 13.51, "magnetic_order": "none", "formation_energy_with_spin_orbit_eV_per_atom": -0.316, "band_gap_with_spin_orbit_eV": 1.75, "least_direct_gap_with_spin_orbit_eV": 1.75, "covalent_groups_of_non_metals_per_formula_unit": {"C6H18N2": 1}, "dimensions_of_bonding": 2, "is_polar": false, "nearest_neighbours_Å": {"N–H": 1.03, "H–C": 1.09, "H–I": 2.6, "Pb–I": 3.19}, "neighbours": {"N": "3 H (2 at 1.03 and 1 at 1.04 Å) and 1 C at 1.50 Å", "H1, H2 and H3": "1 N at 1.03 to 1.04 Å, facing 1 I at 2.60 to 2.74 Å (N–H···I 142 to 166°)", "H4, H5, H6, H7, H8 and H9": "1 C at 1.09 to 1.10 Å", "Pb": "6 I (2 at 3.19, 2 at 3.22 and 2 at 3.23 Å) [PbI₆ octahedron]", "C1": "2 H at 1.09 Å (109° apart), 1 N at 1.50 Å and 1 C at 1.51 Å (N–C–C 112°)", "C2 and C3": "2 H at 1.09 to 1.10 Å (106 to 107° apart) and 2 C at 1.51 to 1.52 Å (C–C–C 112 to 114°)", "I1": "1 H at 2.64 Å (bonded to another atom) and 2 Pb at 3.22 and 3.23 Å (Pb–I–Pb 145°)", "I2": "1 H at 2.60 Å (bonded to another atom) and 1 Pb at 3.19 Å"}, "lowest_mixture_of_other_formulas": [{"formula": "CH4", "space_group": "I-43m", "share_of_atoms": 0.403, "formation_energy_eV_per_atom": -0.258, "structure_is_from": "the Materials Project"}, {"formula": "NH4I", "space_group": "P4/nmm", "share_of_atoms": 0.387, "formation_energy_eV_per_atom": -0.499, "structure_is_from": "the Materials Project"}, {"formula": "C", "share_of_atoms": 0.113}, {"formula": "PbI2", "space_group": "P6_3mc", "share_of_atoms": 0.097, "formation_energy_eV_per_atom": -0.732, "structure_is_from": "the Materials Project"}], "energy_above_that_mixture_meV_per_atom": 42}, "structure": {"cell": {"a": 11.605, "b": 8.349, "c": 9.054, "beta": 107.35}, "sites": [["N", "4e", 0.2447, 0.0051, 0.6767], ["H", "4e", 0.1764, 0.538, 0.0843], ["H", "4e", 0.211, 0.0245, 0.7683], ["H", "4e", 0.2693, 0.1164, 0.6457], ["H", "4e", 0.3105, 0.7223, 0.251], ["H", "4e", 0.3426, 0.6909, 0.9965], ["H", "4e", 0.4115, 0.5625, 0.3281], ["H", "4e", 0.3853, 0.0959, 0.4821], ["H", "4e", 0.4798, 0.7214, 0.1413], ["H", "4e", 0.4918, 0.5846, 0.8478], ["Pb", "2a", 0, 0, 0], ["C", "4e", 0.3479, 0.6105, 0.223], ["C", "4e", 0.4069, 0.6346, 0.0966], ["C", "4e", 0.4582, 0.0178, 0.5486], ["I", "4e", 0.0529, 0.6836, 0.8276], ["I", "4e", 0.2805, 0.0825, 0.0798]], "relaxed_in": "r²SCAN+rVV10", "before_relaxation": {"source": "a measured one from the Crystallography Open Database", "space_group": "P2_1/c", "cell": {"a": 11.856, "b": 8.486, "c": 9.043, "beta": 106.89}, "sites": [["N", "4e", 0.2394, 0.0102, 0.663], ["H", "4e", 0.1867, 0.5295, 0.0802], ["H", "4e", 0.2061, 0.0229, 0.7386], ["H", "4e", 0.2645, 0.103, 0.6391], ["H", "4e", 0.3131, 0.6998, 0.242], ["H", "4e", 0.3435, 0.6634, 0.9992], ["H", "4e", 0.3969, 0.5569, 0.3063], ["H", "4e", 0.4013, 0.0941, 0.4965], ["H", "4e", 0.46, 0.7075, 0.1266], ["H", "4e", 0.4917, 0.5692, 0.8556], ["Pb", "2a", 0, 0, 0], ["C", "4e", 0.3407, 0.5994, 0.2146], ["C", "4e", 0.4013, 0.6254, 0.0918], ["C", "4e", 0.4611, 0.0194, 0.5502], ["I", "4e", 0.0495, 0.6926, 0.82], ["I", "4e", 0.2732, 0.0805, 0.0768]]}}, "measured": ["Measured at 298 K: a = 11.856 Å, b = 8.486 Å, c = 9.043 Å and β = 106.89° (Mousdis et al., Journal of Materials Chemistry, 2000; COD 7203879). The relaxed volume is 3.8% smaller. In the measured cell, the relaxed fractional coordinates put every atom but H within 0.14 Å of its measured place, and every H within 0.27 Å. A measured place of H is often rough, above all where it was found with X-rays, which hardly see H and put it too near the atom that it is bonded to."], "notes_on_the_results": {"notes": ["DFT reaches this structure both by itself and after a learned potential has taken the relaxation's first steps. No distortion of lower symmetry was looked for, except any that an order of spins or orbitals brings, so the crystal may be unstable against one.", "Through its 6 I, Pb shares corners with 4 Pb (Pb–I–Pb 145°). That count leaves out N and C.", "The strongest bonds, judged by their lengths, form layers and separate C₆H₁₈N₂ groups, and the shortest contact between those is H–H at 2.26 Å. That joins two of one kind of part, and not parts of different kinds. Between atoms other than H it is N–I at 3.61 Å.", "No other structure of this formula was found to lie lower.", "No moments survive from a start with parallel spins.", "The band gap is indirect, from the zone-boundary point k = (0.5, 0, 0) to Γ. At their nearest, the two edges' k-points lie 0.28 Å⁻¹ apart. The least direct gap lies at the zone-boundary point k = (0.5, 0, 0). Here k is in the reciprocal axes of the conventional cell.", "Its band edges weren't searched for again with spin–orbit coupling, so its gap with that may be too wide."]}, "run_times": {"relaxation_and_ground_state": ["The learned potential PET-MAD, first guess at the structure, which DFT may not use (62 atoms): 32 s on 4 vCPUs (AMD EPYC).", "r²SCAN+rVV10 single point, 3 runs (62 atoms, 12 k-points): from 9 s to 21 s (spin-polarised) on 16 vCPUs (AMD EPYC), summing to 47 s.", "r²SCAN+rVV10 relaxation, 4 runs (62 atoms): from 16 s (12 k-points, 5 steps) to 27 s (12 k-points, 9 steps) on 16 vCPUs (AMD EPYC), summing to 91 s.", "r²SCAN+rVV10 single point with band energies, 2 runs (62 atoms, 12 k-points): 17 s (bands at 22 k-points) and 37 s (bands at 60 k-points) on 16 vCPUs (AMD EPYC).", "r²SCAN+rVV10+SOC single point with band energies (62 atoms, 12 k-points, bands at 14 k-points): 38 s on 16 vCPUs (AMD EPYC).", "Together these used 63 vCPU-minutes."]}}